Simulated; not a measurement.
{"formula": "Ni2PtAu", "space_group": "P4/mmm", "property": "plasma frequency and Fermi velocity", "method": {"name": "r²SCAN", "program": "The DFT code and BoltzTraP2 26.3.1", "known_error": "In our tests on 28 metals, its plasma frequencies missed the measured ones by 13% in the median and were mostly too high, most of all in the magnets Fe and FeSn, at 1.7 and 2.6 times the measured."}, "notes": ["BoltzTraP2 interpolated the bands from 355 irreducible k-points. The sums over the Fermi surface are at 300 K, without spin–orbit coupling. The plasma frequency is Drude's, unscreened. All electrons are taken to have one mean free path λ, which isn't calculated. Correlations that make electrons heavier are left out.", "These are the figures of the magnetic order that is given, and can change much with that order.", "The remaining notes are on the crystal's structure and ground state.", "r²SCAN can give a metal moments that are too large, or that the real one lacks, and can choose the wrong order."], "caution": "The crystal's structure or ground state is in some doubt; see the notes after the results.", "values": {"plasma_frequency_eV": 6.05, "rms_fermi_velocity_1e5_m_per_s": 4.5, "resistivity_times_mean_free_path_1e-16_ohm_m2": 8.01, "lowest_plasma_frequency_eV": 5.65, "highest_plasma_frequency_eV": 6.24, "resistivity_times_mean_free_path_along_best_axis_1e-16_ohm_m2": 7.02, "resistivity_times_mean_free_path_along_worst_axis_1e-16_ohm_m2": 11.2, "spin_polarisation_of_current_percent": 41}, "structure": {"cell": {"a": 2.753, "c": 7.161}, "sites": [["Ni", "2g", 0, 0, 0.2396], ["Pt", "1c", 0.5, 0.5, 0], ["Au", "1d", 0.5, 0.5, 0.5]], "relaxed_in": "r²SCAN", "starting_structure": "a calculated one from the Alexandria database"}, "ground_state": {"method": "r²SCAN", "program": "dft", "energy_above_hull_meV_per_atom": 74, "magnetic_order": "ferromagnetic", "kind_of_order_is_decided_in_this_method": false}, "notes_on_the_results": {"notes": ["The plasma frequency is 6.24 eV in the ab plane and 5.65 along c, with a root mean square of 6.05.", "The resistivity times λ is 7.02 × 10⁻¹⁶ Ω m² in the ab plane and 11.2 along c, with a harmonic mean of 8.01.", "The mean plasma frequency is 5.07 eV for the majority spin and 3.30 eV for the minority spin, which add in squares. In these sums the two spins have 0.17 and 0.77 states per eV and atom, with root-mean-square velocities of 8.83 and 2.71 × 10⁵ m/s. With one relaxation time, the current's spin polarisation is 41%, in favour of the majority spin.", "The remaining notes are on the crystal's structure and ground state.", "The magnetic order is undecided, since the lowest states are too close to rank with confidence."]}, "run_times": {"this_property": ["r²SCAN single point with band energies, 3 runs (4 atoms, 3,888 k-points, spin-polarised): from 10 s (bands at 140 k-points) to 25 s (bands at 355 k-points) on 16 vCPUs, summing to 59 s.", "BoltzTraP2, band interpolation and Boltzmann transport, 2 runs (4 atoms, 16 bands): 27 s (140 irreducible k-points) and 44 s (355 irreducible k-points) on 4 vCPUs (AMD EPYC).", "Together these used 20 vCPU-minutes."]}}